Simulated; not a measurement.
{"film": "amorphous In–Ga–Zn oxide (In:Ga:Zn = 3:2:1)", "defect": "one H in an oxygen vacancy", "method": "Plane-wave PAW DFT in VASP 6.6.1, with the potentials In_d, Ga_d_GW, Zn, O and H, at 450 eV, in a periodic amorphous cell of about 72 metal atoms, made self-consistent at the one k-point (¼, ¼, ¼). Each run begins with a rough one in PBEsol, which in a charged cell gives a BRMIX warning, as it starts from neutral atoms. Every run is a single point at a structure that r²SCAN relaxed in our DFT code, in a cell that a learned potential had quenched. A defect's structure is a minimum from a search about one site. It needn't be the lowest there, nor its charge the stable one. The cell has one defect for about 100 O, and a uniform background cancels any charge. Its O are matched to the perfect film's by the least movement, which also names any vacant site, and a distance from the defect is from the nearest of that site and its H. r²SCAN and LAK are meta-GGAs, and HSE06 is a screened hybrid. A quadrupole coupling, as NMR sees it, is C_Q = eQV_zz/h, where V_zz is the largest principal value in size of the electric field gradient at the nucleus, with the atoms at rest and no spin. η is that tensor's asymmetry, from 0 to 1, and near 1 the sign of C_Q means little. Q is 2.85783 for ²H, −25.58 for ¹⁷O, 772 for ¹¹⁵In, 107 for ⁷¹Ga and 122 for ⁶⁷Zn, in mb (Pyykkö, Mol. Phys. 116, 1328, 2018), the last good to 8%. The cores are frozen, so their polarisation is left out. The atoms described are any H, any hydroxyl's O, the nearest metal to any H on metal and, where electrons are trapped, the nearby metal or pair of metals whose spheres gain most s electrons in r²SCAN. Beside an H, those must also match the metals that hold the electrons in our DFT code. If that leaves no O or no metal, the most changed one is added, which is that within 4 Å whose 1s level the defect moves most, up or down. In, Ga and Zn count as bonded to O within 2.65, 2.35 and 2.5 Å, and to H within 2.45, 2.2 and 2.25, and H to O within 1.3.", "film's_making": "The film is modelled by 8 cubic, periodic and stoichiometric cells of 174 atoms, with no surface and no hydrogen of their own. A learned potential cooled each from a melt, at 10 K/ps from 1,900 to 700 K, at no pressure. r²SCAN relaxed the cells to zero pressure, though a cube keeps a shear stress of about 1 GPa, and aged them: it put a vacancy (neutral, and +2) or a proton at each O, or a hydride beside each metal atom, relaxed, undid that and relaxed again, and kept any form that was over 0.04 eV lower with no O–O or metal–metal bond. A wider search can still find lower ones. A sputtered or ALD film isn't made so, and its structure may differ.", "known_errors": "Against PySCF's r²SCAN with all electrons in 11 small molecules, the gradients at In, Ga and Zn were on average 10 to 12% too small with the usual potentials, and 2 to 4% with semicore ones, which free the next s and p shells. With either they were about 4% too small at O, and 3% too large at H. In four cells of amorphous InGaZnO₄, semicore potentials raised In's by 10%, Ga's by 9% and Zn's by 4%. No value here is corrected for that. In five defects' cells with the usual potentials, a cutoff of 600 eV or four k-points moved an element's in r²SCAN by under 1% on average. No larger cell was tried, and no second code has repeated a film.", "lab_check": "Against seven measured couplings of Zn, Ga and O in crystalline oxides and hydroxides, r²SCAN's median miss was 20%, which misses our bar of 15%, LAK's 20% and HSE06's 18%. r²SCAN's were 20 to 26% too small at three Ga, 43% at the one Zn, and up to 17% too large at three O. With semicore potentials, which we tried afterwards, its median miss was 18%. We found none at In or H, or in a film.", "series": "Quadrupole couplings: single H atoms in oxygen vacancies in amorphous In–Ga–Zn oxide (In:Ga:Zn = 3:2:1)", "cell": {"name": "cell 5, site 73", "atoms_with_no_defect": "In36 Ga24 Zn12 O102", "side_Å": 12.98, "film's_density_g/cm³": 6.15}, "charge": "−1", "hydrogen_is": "H on metal", "metals_about_the_vacant_site_in_the_perfect_film": "In2Ga", "atoms_within_4_Å_of_the_defect_or_described_below,_by_their_numbers_in_this_cell,_xyz_in_Å": "the vacant site: 0.00 -0.26 -0.19; H 173: 0.00 0.00 0.00; In 27: 0.34 1.06 -1.53; In 1: -0.71 -0.12 1.81; Ga 42: -0.19 -2.63 -0.61; O 96: -2.49 -0.40 0.66; O 117: 1.94 1.86 -0.17; O 92: 1.57 -2.47 0.07; O 141: 0.02 -2.09 -2.43; O 163: 1.46 -0.58 2.54; O 168: -1.63 2.03 -1.50; O 76: 2.07 0.18 -2.35; O 124: 0.13 1.94 2.39; O 145: -0.54 -2.26 2.24; Ga 53: 1.30 -2.35 1.94; O 88: -0.83 0.48 -3.29; In 2: 2.17 1.54 2.02; Ga 40: -1.53 -1.23 -3.04; Zn 62: -2.68 -2.33 -0.14; In 4: -3.14 1.51 -0.29; In 12: 3.55 0.56 -0.91; O 159: -2.91 -1.81 -2.03; O 110: -2.09 0.62 3.30; O 136: 0.68 3.01 -2.48", "about_this_form": ["A wider search in r²SCAN has since found a lower form at this site and charge.", "In r²SCAN this form's highest filled level lies over the conduction edge or within 0.3 eV of it, so in a larger cell the band may take its electrons.", "Its H is bonded as at charge +1, and metals nearby trap the two further electrons. Except in Ga-rich films with no In, such forms nearly always lie over their site's form at +1 in HSE06, even with the Fermi level at the conduction edge."], "nuclei": [{"nucleus": "²H of atom 173", "is": "an H on metal", "neighbours_(and_how_many_O_each_metal_has)": "In at 1.89 Å (5 O), In at 1.95 Å (5 O); nearest O at 2.60 and 2.69 Å", "C_Q_MHz": {"r²SCAN": 0.061, "LAK": 0.063, "HSE06": 0.063}, "η": {"r²SCAN": 0.15, "LAK": 0.15, "HSE06": 0.15}}, {"nucleus": "¹⁷O of atom 76", "is": "the most changed O within 4 Å", "neighbours_(and_how_many_O_each_metal_has)": "In at 2.10 Å (5 O), In at 2.11 Å (6 O), In at 2.11 Å (5 O)", "from_the_defect_Å": 3.02, "in_the_perfect_film": "Ga at 1.87 Å (4 O), In at 2.18 Å (6 O), In at 2.28 Å (6 O), In at 2.31 Å (6 O)", "moved_from_there_Å": 0.39, "in_the_perfect_film_in_r²SCAN": {"C_Q_MHz": -1.92, "η": 0.98}, "C_Q_MHz": {"r²SCAN": 5.84, "LAK": 5.41, "HSE06": 6.11}, "η": {"r²SCAN": 0.1, "LAK": 0.1, "HSE06": 0.11}}, {"nucleus": "¹¹⁵In of atom 27", "is": "the nearest metal to an H on metal", "neighbours": "O at 2.11, 2.19, 2.19, 2.19 and 2.25 Å; H at 1.89 Å; nearest metal Ga at 3.07 Å", "from_the_defect_Å": 1.89, "in_the_perfect_film": "O at 2.08, 2.12, 2.13, 2.18, 2.20 and 2.31 Å; nearest metal Ga at 2.87 Å", "moved_from_there_Å": 0.27, "in_the_perfect_film_in_r²SCAN": {"C_Q_MHz": 232, "η": 0.48}, "C_Q_MHz": {"r²SCAN": 150, "LAK": 149, "HSE06": 156}, "η": {"r²SCAN": 0.55, "LAK": 0.56, "HSE06": 0.62}}, {"nucleus": "⁷¹Ga of atom 42", "is": "a metal with a share of the trapped electrons", "neighbours": "O at 1.90 and 1.90 Å; nearest metal Zn at 2.55 Å", "from_the_defect_Å": 2.42, "in_the_perfect_film": "O at 1.81, 1.83, 1.84 and 1.87 Å; nearest metal In at 2.87 Å", "moved_from_there_Å": 1.79, "s_electrons_gained_in_r²SCAN": 0.28, "in_the_perfect_film_in_r²SCAN": {"C_Q_MHz": 13.4, "η": 0.76}, "C_Q_MHz": {"r²SCAN": 48.3, "LAK": 49.2, "HSE06": 49.0}, "η": {"r²SCAN": 0.47, "LAK": 0.51, "HSE06": 0.5}}], "other_atoms_within_4_Å": {"columns": "the atom (and its neighbours), its distance from the defect in Å, C_Q in MHz in the perfect film in r²SCAN, the same here in r²SCAN, LAK and HSE06, and η here in r²SCAN", "rows": ["In 1 (5 O and 1 H, was 6 O) 1.95 131 90 88 93 0.33", "O 96 (In3Zn) 2.61 -2.40 1.78 1.71 1.88 0.46", "O 117 (In3Ga) 2.69 -1.49 -1.50 -1.45 -1.58 0.47", "O 92 (InGa2) 2.72 5.51 5.39 5.06 5.56 0.41", "O 141 (Ga3) 2.89 5.18 5.13 4.84 5.30 0.31", "O 163 (In3Ga) 2.98 3.12 3.34 3.07 3.55 0.51", "O 168 (In2Ga) 3.00 5.11 5.22 4.88 5.46 0.18", "O 124 (In4) 3.08 1.31 1.37 -1.33 1.54 0.97", "O 145 (In2Ga) 3.20 4.34 5.15 4.86 5.46 0.28", "Ga 53 (4 O) 3.25 -20.5 -19.9 -19.9 -20.7 0.27", "O 88 (In2Ga2, was In2Ga) 3.30 2.85 -2.66 -2.56 -2.72 0.66", "In 2 (6 O) 3.34 -248 -202 -199 -210 0.34", "Ga 40 (4 O) 3.39 22.0 23.7 23.7 24.7 0.61", "Zn 62 (4 O) 3.39 22.8 7.6 7.6 7.5 0.28", "In 4 (6 O) 3.49 -286 -297 -294 -313 0.42", "In 12 (5 O, was 6 O) 3.71 -153 220 216 231 0.77", "O 159 (GaZn2) 3.78 5.41 5.12 4.69 5.31 0.76", "O 110 (In2GaZn) 3.95 -2.90 -2.87 -2.87 -2.86 0.36", "O 136 (In2Ga2) 3.96 -1.94 2.23 2.14 2.30 0.56"]}, "run_times": ["r²SCAN ground state, with core levels and field gradients, in VASP, 2 runs (174 atoms): 506 to 596 s each on 16 vCPUs (Intel Xeon).", "LAK ground state, with core levels and field gradients, in VASP (174 atoms): 644 s on 16 vCPUs (Intel Xeon).", "HSE06 ground state, with core levels and field gradients, in VASP (174 atoms): 3,105 s on 16 vCPUs (Intel Xeon)."]}